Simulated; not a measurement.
{"formula": "V2OF5", "space_group": "P1", "property": "Bader charges", "method": {"name": "r²SCAN+U (U = 1 eV on V), with Bader's analysis of the density", "program": "our DFT code", "known_error": "In our tests on over 100 crystals, our DFT code's and VASP's mean charges of an element differed by 0.01 e in the median, and by about 0.3 e at most, in perchlorates, where our DFT code's match a calculation with all the electrons."}, "notes": ["Sites are numbered by element in the order of the structure's list, and are given only where an element's atoms differ by 0.05 e or more.", "A Bader charge is not an oxidation state: in a salt it's usually smaller, and in an alloy it also counts how the atoms share the space.", "Our own script averages the atoms' charges, and gives any maximum of the density on a bond between two like atoms of a non-metal or metalloid to those atoms.", "The remaining notes are on the crystal's structure and ground state.", "In our tests on five chlorides and bromides, the gap in r²SCAN with a U was up to 1.5 eV too narrow. We have tested no fluoride, whose gap may be several eV too narrow.", "r²SCAN+U can choose the wrong magnetic order, or give one to a crystal that really has none."], "structure": {"cell": {"a": 5.323, "b": 7.401, "c": 8.789, "alpha": 113.54, "beta": 106.06, "gamma": 93.08}, "sites": [["V", "1a", 0, 0, 0], ["V", "1a", 0.0102, 0.5023, 0.0043], ["V", "1a", 0.3167, 0.8489, 0.685], ["V", "1a", 0.3606, 0.3374, 0.6613], ["V", "1a", 0.639, 0.6677, 0.3219], ["V", "1a", 0.6675, 0.1733, 0.3426], ["O", "1a", 0.2179, 0.9696, 0.8549], ["O", "1a", 0.3748, 0.6216, 0.1526], ["O", "1a", 0.555, 0.3141, 0.5413], ["F", "1a", 0.0333, 0.2933, 0.4728], ["F", "1a", 0.0395, 0.2881, 0.0753], ["F", "1a", 0.1056, 0.3535, 0.8024], ["F", "1a", 0.2858, 0.0503, 0.5967], ["F", "1a", 0.2992, 0.0458, 0.2027], ["F", "1a", 0.374, 0.6226, 0.7447], ["F", "1a", 0.4488, 0.6937, 0.4855], ["F", "1a", 0.6314, 0.3825, 0.2677], ["F", "1a", 0.6273, 0.3793, 0.8752], ["F", "1a", 0.695, 0.9621, 0.8036], ["F", "1a", 0.7093, 0.9579, 0.4122], ["F", "1a", 0.7615, 0.0125, 0.1337], ["F", "1a", 0.9028, 0.6543, 0.2038], ["F", "1a", 0.9567, 0.7121, 0.9312], ["F", "1a", 0.9677, 0.7092, 0.5239]], "relaxed_in": "r²SCAN+U (U = 1 eV on V)", "starting_structure": "a calculated one from the Materials Project"}, "values": {"mean_charges_e": {"V": 2.24, "O": -0.9, "F": -0.72}, "charges_of_unlike_sites_e": {"V1": 2.18, "V2": 2.19, "V3": 2.3, "V4": 2.29, "V5": 2.29, "V6": 2.19}, "mean_basin_volumes_Å3": {"V": 7.3, "O": 14.8, "F": 14.0}}, "ground_state": {"method": "r²SCAN+U", "program": "our DFT code", "energy_above_hull_meV_per_atom": 0, "magnetic_order": "antiferromagnetic"}, "run_times": {"this_property": ["Our DFT code, r²SCAN+U single point with Bader charges (48 atoms, 120 k-points, spin-polarised): 18 min on 16 vCPUs (AMD EPYC)."]}}